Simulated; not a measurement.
{"formula": "Tl2PaU2S6", "space_group": "C2/m", "property": "refractive index and optical absorption", "method": {"name": "r²SCAN+rVV10 by independent particles, moved to HSE06's gap, without excitons, local fields, phonons or spin–orbit coupling", "program": "dft", "known_error": "We have no test on magnets, and in our tests on 54 other crystals with direct gaps over 1.2 eV, it missed the refractive index measured below the gap by 3% on average."}, "notes": ["Spin–orbit coupling, which is left out, splits a partly filled f shell, and may change the gap and this spectrum markedly.", "The onsets share the error of HSE06's gap. We have no test on such magnets, and in our tests on four magnetic dioxides of actinides HSE06 missed the measured gap by 0.3 eV on average.", "The remaining notes are on the crystal's structure and ground state.", "Few compounds of Pa have been made, so a missing competing phase is likelier than usual.", "A partly filled 5f shell has several states in r²SCAN, and a calculation can end in one that is up to 0.1 eV per atom above the lowest, with another gap and another ranking of the magnetic orders.", "The ground state's moments on protactinium and uranium are the spins alone, without the orbital moments that spin–orbit coupling brings. The real moments on protactinium and uranium, and their order, may be quite different, or they may vanish.", "r²SCAN puts the filled 5f levels of protactinium and uranium too high and the empty ones too low, so the real gap may be much wider than r²SCAN's.", "The ground state's two gaps alone don't show whether spin–orbit coupling has inverted the bands.", "With spin–orbit coupling a gap in r²SCAN+rVV10 is usually too narrow, unless the bands are inverted, so it needn't be nearer the real one than the gap without.", "r²SCAN+rVV10 can choose the wrong magnetic order, or give one to a crystal that really has none."], "caution": "Some of these results are doubtful; see the notes after them.", "structure": {"cell": {"a": 7.015, "b": 12.123, "c": 7.853, "beta": 107.41}, "sites": [["Tl", "4g", 0, 0.1684, 0], ["Pa", "2c", 0, 0, 0.5], ["U", "4h", 0, 0.3343, 0.5], ["S", "4i", 0.2565, 0, 0.2966], ["S", "8j", 0.2299, 0.1644, 0.7006]], "relaxed_in": "r²SCAN+rVV10", "starting_structure": "a calculated one from the Alexandria database"}, "values": {"refractive_index_at_long_wavelengths": 3.18, "electronic_permittivity": 10.1, "refractive_index_at_589_nm": 2.17, "refractive_index_at_589_nm_by_polarisation": {"at 4° from a": 1.83, "along b": 1.95, "nearly perpendicular to the ab plane": 2.69}, "birefringence_at_long_wavelengths": 0.965, "birefringence_at_589_nm": 0.858, "abbe_number": null, "onset_of_direct_absorption_at_1_per_μm_eV": 1.11, "onset_above_band_gap_eV": 0.0, "onset_of_direct_absorption_at_10_per_μm_eV": 1.18, "direct_absorption_at_589_nm_per_μm": 15, "efficiency_of_an_ideal_solar_cell_0.5_μm_thick_by_direct_absorption_percent": 32.9}, "ground_state": {"method": "r²SCAN+rVV10", "program": "dft", "energy_above_hull_meV_per_atom": 73, "magnetic_order": "antiferromagnetic", "kind_of_order_is_decided_in_this_method": false}, "notes_on_the_results": {"notes": ["Every transition is moved up by 0.69 eV, which makes the least direct gap 1.11 eV, as in HSE06. That is also its band gap, to within 0.02 eV.", "The transition across r²SCAN+rVV10's least direct gap is weak: its Kane energy 2|p|²/m is 0.05 eV, as a mean over polarisations. No transition at that point up to 3.0 eV higher has a mean Kane energy of 1 eV. But absorption is strong just above that gap, so the transition across the least direct gap doesn't describe the edge.", "Some polarisation reaches 1 per μm at 1.11 eV, and at 1.61 eV all of them do, a spread of 0.50 eV. The first polarisation lies along a and the last perpendicular to the ab plane, 88° apart.", "Up to 8 eV, the mean ε₂, smoothed by 0.1 eV, has peaks of 16 at 1.3 eV and 9.2 at 6.3 eV.", "Light of 589 nm lies above the direct gap, so the index there is the real part of a complex one, which we haven't tested and which can change fast with the wavelength. The mean index rises by 0.5155 from 656 to 486 nm, for an Abbe number of 2.3, which doesn't count, since the crystal absorbs at or near those wavelengths.", "Sunlight (AM1.5G) offers 44.2 mA/cm² above the band gap of 1.10 eV, of which a film 500 nm thick on a mirror, with no reflection at its front, absorbs 44.0. With only the radiative loss of a perfect absorber with that gap, a film's efficiency would be 32.9%. That is as uncertain as the absorption near the edge.", "The shift exceeds the gap that it corrects, so the strength of the absorption near the edge is uncertain. Where that absorption is strong, the index is uncertain too, even at long wavelengths. In a magnet one shift for all transitions is crude, and those within an ion's own shell, which colour many such crystals, are missing. With Tl, Pa and uranium, spin–orbit coupling could lower the edge by anything from almost nothing to about 1.2 eV, and no value from this spectrum is corrected for that. If p, d or f levels of Tl, Pa and uranium form a band edge, spin–orbit coupling mixes them, which can brighten a weak or forbidden transition, though not one that parity forbids, and can shrink the spread between polarisations. r²SCAN+rVV10 misplaces the f levels of Pa and uranium, so the transitions from or to them are unreliable.", "The remaining notes are on the crystal's structure and ground state.", "The magnetic order is undecided, since the lowest states are too close to rank with confidence."]}, "run_times": {"this_property": ["HSE06 single point with band energies (22 atoms, 12 k-points, bands at 9 k-points, spin-polarised): 2.4 h on 16 vCPUs (Intel Xeon).", "HSE06 single point with band energies (22 atoms, 12 k-points, bands at 9 k-points, spin-polarised): 62 min on 32 vCPUs (Intel Xeon).", "PBEsol+U single point, 2 runs (22 atoms, 4 k-points, spin-polarised): 36 s to 1.8 min each on 4 vCPUs (Intel Xeon).", "PBEsol+U search for the lowest filling of the orbitals (22 atoms, 4 k-points, spin-polarised, light settings): 66 s on 4 vCPUs (Intel Xeon).", "r²SCAN+rVV10 single point with independent-particle optics, 2 runs (22 atoms, 81 k-points, spin-polarised): 5.5 min (1 k-point for the optics, 101 empty bands) and 79 min (184 empty bands, k·p interpolation between the k-points) on 16 vCPUs (Intel Xeon).", "Together these used 94 vCPU-hours."]}}